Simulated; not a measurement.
{"formula": "BaZn2O3", "space_group": "Immm", "property": "point defect", "of": {"defect": "Li on Zn's site"}, "method": {"name": "HSE06 supercell at one k-point, with the atoms held where r²SCAN left them after a search in PBEsol, and corrected for its size", "program": "VASP 6.6.1, with our DFT code for the band gap and the permittivities, and pydefect 0.10.1 for the correction", "known_error": "Only two deep acceptors' levels were checked, which were 0.06 and 0.13 eV deeper than measured."}, "notes": ["Charges from +1 to −1 were calculated, in a supercell of 54 atoms whose images lie 9.9 Å apart. There, at one mean-value k-point, away from Γ, VASP relaxed ten defect structures with PBEsol, and then, with r²SCAN, the best at each charge that the defect held. A relaxation stops, often at its first step in the second functional, once it is predicted to gain under 4 meV more in the first or 8 meV in the second, and that gain is counted. One that runs out of steps may have up to 50 meV left. The size correction (after Kumagai and Oba) uses a static permittivity of 16 to 39 by axis.", "This Li has no valence electron left to give once the defect's charge is −1, so at +1 the further holes are on the host's atoms. Only the nearest neighbours are listed, so longer bonds may be left out.", "The remaining notes are on the crystal's structure and ground state.", "The gap of an oxide of Zn, Cd, In or tetravalent Sn in r²SCAN is often half the real one."], "caution": "Some of these results are doubtful; see the notes after them.", "structure": {"cell": {"a": 3.531, "b": 4.31, "c": 10.47}, "sites": [["Ba", "2a", 0, 0, 0], ["Zn", "4i", 0, 0, 0.3111], ["O", "2c", 0.5, 0.5, 0], ["O", "4j", 0.5, 0, 0.2146]], "relaxed_in": "r²SCAN", "starting_structure": "a calculated one from the Alexandria database"}, "values": {"host_band_gap_eV": 3.15, "stable_charges": null, "transition_levels": [{"charges": "+1/-1", "above_valence_band_eV": null, "below_conduction_band_eV": null}]}, "ground_state": {"method": "r²SCAN", "program": "our DFT code", "energy_above_hull_meV_per_atom": 23, "magnetic_order": "none"}, "notes_on_the_results": {"notes": ["VASP then ran HSE06 on three of the defect's structures and on the perfect cell, with the atoms held. Those are the states that were stable in r²SCAN or might become so, and the hybrid hasn't tested any other charge. The valence-band top is the perfect cell's highest level, moved by r²SCAN's step from its k-point to the true top, and the gap of 3.2 eV is HSE06's by our DFT code.", "As the Fermi level rises through the gap, the defect's charge seems to go from +1 to −1. (+1/−1) isn't settled: at a charge of 0, the search for a trapped hole found only one that has at most a quarter of its orbital on any one atom, and whose depth this method can't give. Such a carrier can still be a small polaron that one atom shares with its neighbours. By r²SCAN or r²SCAN+rVV10, with the self-interaction taken out, most that we examined had over two thirds of their orbital on seven atoms. Whatever that state's energy, the charges +1 and −1 cross 0.03 eV above the valence-band top and 3.12 eV below the conduction-band bottom, so the acceptor level is at least that deep. The charge of +1 may not be stable at all, since the state at a charge of 0 may lie lower.", "Counting from the valence-band top, the study from r²SCAN's energies, in the same gap, has (0/−1) not settled.", "At a charge of −1, it has 5 O at 2.00 to 2.24 Å, where Zn had 5 O at 1.98 to 2.17 Å. At a charge of +1, it has 5 O at 1.86 to 2.20 Å, where Zn had 5 O at 1.98 to 2.17 Å, and lies 0.3 Å off the site, and one O atom has moved 2.2 Å off its site, and two O have formed a bond of 1.51 Å.", "In HSE06 some of the charge is in a band at a charge of 0, so that state is left out.", "At a charge of +1, HSE06 leaves a force of 0.8 eV/Å, net of any in the perfect cell, on an atom, so that state might gain up to some tenths of an eV by relaxing.", "These further numbers aren't settled. A state at a charge of 0 isn't counted, since some of the charge is in a band. If it is counted, then by HSE06's own states, at +1, 0 and −1, (+1/0) lies 0.00 eV above the valence-band top, and (0/−1) lies 0.06 eV above the valence-band top. The energy of a hole in a wide orbital depends on the cell. At its one k-point, the perfect crystal's highest filled level lies 0.32 eV below the valence-band top, and the hole gains up to 0.18 eV by exchange with itself.", "HSE06 often makes so wide a gap too narrow, by a few tenths of an eV or, in the widest, by over 2 eV, so levels may lie further from one edge or both than is given, and one just inside the true gap may be missed."]}, "run_times": {"this_property": ["Our DFT code, r²SCAN single point (6 atoms, 128 k-points): 3 s on 4 vCPUs (AMD EPYC 9R14).", "Our DFT code, HSE06 single point (6 atoms, 128 k-points): 16 s on 16 vCPUs (AMD EPYC).", "Our DFT code, r²SCAN single point with band energies (6 atoms, 243 k-points, bands at 4 k-points): 7 s on 4 vCPUs (Intel Xeon).", "Our DFT code, r²SCAN DFPT Γ-point phonons, permittivity and Born charges with their ground state (6 atoms, 200 k-points, further k-points of its own for the field's response): 15 s on 16 vCPUs (AMD EPYC).", "pydefect, finite-size charge corrections, 19 runs: 2 to 3 s each on 4 vCPUs (AMD EPYC), summing to 41 s.", "Its runs, timed or not, include those on the perfect crystal, and the semilocal search for the defect's structures."]}}